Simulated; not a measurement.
{"formula": "WTe2", "space_group": "R3m", "property": "phonon spectrum", "method": {"name": "harmonic phonons by finite displacements in r²SCAN+rVV10", "program": "The DFT code for the forces and phonopy 4.13 for the interpolation, with our own scripts for the force constants and sums", "known_error": "In our tests of r²SCAN on insulators without moments, the highest optical frequency at Γ, without any longitudinal shift, was typically 1.3% from the measured one (91 crystals) and the entropy at 298 K 1.2% (62), with nine in ten within about 6 and 4%, but one soft polar mode was 30% too low."}, "notes": ["The force constants are from frozen waves at 8 distinct wavevectors, on a superlattice that is at least 14 Å across.", "The LO–TO splitting is from Born charges and ε∞ found by perturbation theory with r²SCAN.", "The optical frequencies at Γ are without the shift of the longitudinal modes.", "The sums over the modes are given whether or not the crystal survives to each temperature, and leave out anharmonicity and thermal expansion.", "An instability between the calculated wavevectors could be missed, as could a weak one to a uniform strain.", "The Debye temperature is that of a Debye spectrum with the same mean frequency, and can lie far from the usual one, which rests on the sound waves.", "The dispersion's lines are in the reciprocal axes of the conventional cell, and run from Γ up to the wave that doubles the primitive cell. A point with * is interpolated, which is least sure for the lowest branches, and can make a real mode imaginary. At ζ = 0 the longitudinal modes have their shift for that direction.", "Wavevectors q are in the reciprocal axes of the conventional cell.", "The values leave out spin–orbit coupling.", "The remaining notes are on the crystal's structure and ground state.", "Without spin–orbit coupling, a narrow gap in r²SCAN+rVV10 of a compound of Sb, Te, Hg or Tl can be too wide as well as too narrow.", "With spin–orbit coupling a gap in r²SCAN+rVV10 is usually too narrow, so it needn't be nearer the real one than the gap without."], "caution": "The crystal's structure or ground state is in some doubt; see the notes after the results.", "values": {"has_imaginary_modes": false, "highest_frequency_cm-1": 247, "optical_frequencies_at_gamma_cm-1": [125, 125, 184, 200, 200, 244], "highest_longitudinal_frequency_at_gamma_cm-1": 246, "frequencies_at_zone_boundary_cm-1": {"q = (0, 0, 3/2)": [19, 19, 31, 123, 123, 180, 200, 200, 247], "q = (1/2, 0, 1/2)": [71, 83, 98, 141, 156, 174, 196, 208, 213], "q = (0, 1/2, 1)": [74, 80, 103, 139, 158, 172, 196, 208, 213]}, "dispersion_cm-1": {"(ζ, 0, 0)": {"ζ = 0": [0, 0, 0, 125, 125, 184, 200, 205, 244], "ζ = 3/8*": [69, 87, 89, 138, 157, 167, 197, 210, 217], "ζ = 3/4": [51, 57, 83, 133, 153, 167, 199, 209, 228], "ζ = 9/8*": [29, 37, 51, 126, 135, 175, 200, 205, 241], "ζ = 3/2": [74, 80, 103, 139, 158, 172, 196, 208, 213]}, "(ζ, ζ, 0)": {"ζ = 0": [0, 0, 0, 125, 125, 184, 200, 205, 244], "ζ = 1/6*": [64, 70, 83, 139, 153, 163, 201, 209, 223], "ζ = 1/4": [65, 93, 96, 151, 155, 163, 202, 205, 211], "ζ = 1/3*": [46, 102, 107, 151, 160, 161, 201, 206, 207], "ζ = 1/2": [74, 80, 103, 139, 158, 172, 196, 208, 213]}, "(0, 0, ζ)": {"ζ = 0": [0, 0, 0, 125, 125, 184, 200, 200, 246], "ζ = 3/8*": [7, 7, 12, 124, 124, 183, 200, 200, 247], "ζ = 3/4*": [13, 13, 21, 124, 124, 182, 200, 200, 247], "ζ = 9/8*": [17, 17, 28, 123, 123, 181, 200, 200, 247], "ζ = 3/2": [19, 19, 31, 123, 123, 180, 200, 200, 247]}}, "density_of_states": {"bin_width_cm-1": 20, "percent_of_modes": [0, 2, 5, 11, 13, 2, 7, 15, 12, 7, 22, 4, 1]}, "mean_frequency_cm-1": 145, "mean_frequency_by_element_cm-1": {"W": 147, "Te": 144}, "debye_temperature_of_the_mean_frequency_K": 278, "widest_gap_cm-1": 16, "branch_groups": [{"branches": 3, "range_cm-1": [0, 107], "kinetic_energy_percent": {"Te": 55, "W": 45}}, {"branches": 3, "range_cm-1": [123, 184], "kinetic_energy_percent": {"Te": 99}}, {"branches": 3, "range_cm-1": [196, 247], "kinetic_energy_percent": {"W": 54, "Te": 46}}], "zero_point_energy_meV_per_atom": 27.0, "vibrational_free_energy_meV_per_atom": {"50 K": 26, "100 K": 21, "200 K": -1, "298 K": -34, "600 K": -180, "1000 K": -433}, "vibrational_entropy_J_per_K_mol_atoms": {"50 K": 4.8, "100 K": 13.8, "200 K": 27.9, "298 K": 37.1, "600 K": 54.1, "1000 K": 66.8}, "isochoric_heat_capacity_J_per_K_mol_atoms": {"50 K": 8.6, "100 K": 17.3, "200 K": 22.5, "298 K": 23.8, "600 K": 24.7, "1000 K": 24.8}, "isochoric_specific_heat_at_298_K_J_per_g_K": 0.163, "mean_on_site_force_constant_N_per_m": {"W": 287, "Te": 176}, "rms_displacement_along_one_axis_at_298_K_Å": {"W": 0.079, "Te": 0.083}, "rms_displacement_along_one_axis_at_0_K_Å": {"W": 0.03, "Te": 0.034}, "rms_displacement_by_axis_at_298_K_Å": {"W": {"c": 0.083, "perpendicular to c": 0.076}, "Te": {"c": 0.09, "perpendicular to c": 0.079}}}, "measured": ["Measured on WTe2 (Pmn21): Debye temperature 134 K (from the heat capacity).", "Measured on WTe2 (Pmn21): standard entropy 132.7 J/(mol K), or 44.23 J/(K·mol of atoms) (298.15 K, adiabatic calorimetry).", "Measured on WTe2 (Pmn21): standard entropy 132.7 J/(mol K) (298.15 K, adiabatic calorimetry)."], "structure": {"cell": {"a": 3.543, "c": 21.452}, "sites": [["W", "3a", 0, 0, 0], ["Te", "3a", 0, 0, 0.2496], ["Te", "3a", 0, 0, 0.4172]], "relaxed_in": "r²SCAN+rVV10", "starting_structure": "a calculated one from the Open Quantum Materials Database"}, "ground_state": {"method": "r²SCAN+rVV10", "program": "dft", "energy_above_hull_meV_per_atom": 35, "magnetic_order": "none"}, "notes_on_the_results": {"notes": ["The zone's boundary is listed only where a wave doubles the cell. The softest mode there has 58% of its kinetic energy on Te and 42% on W, and moves the atoms mostly perpendicular to c.", "The remaining notes are on the crystal's structure and ground state.", "The crystal lies 35 meV per atom above another structure of this formula, one from the Materials Project in space group Pmn2_1."]}, "run_times": {"this_property": ["r²SCAN+rVV10 single point, 7 runs (3 atoms, 512 k-points): 9 to 15 s each on 4 vCPUs (AMD EPYC), summing to 96 s.", "r²SCAN+rVV10 single point, 37 runs: from 9 s (6 atoms, 256 k-points) to 24 s (12 atoms, 128 k-points) on 16 vCPUs (AMD EPYC), summing to 9.9 min.", "r²SCAN DFPT permittivity and Born charges with their ground state (3 atoms, 338 k-points, further k-points of its own for the field's response): 38 s on 4 vCPUs (AMD EPYC).", "phonopy, phonon spectrum and thermal properties from given force constants (3 atoms): 2 s on 4 vCPUs (AMD EPYC).", "phonopy, phonon density of states from given force constants (3 atoms): 2 s on 4 vCPUs (AMD EPYC).", "phonopy, phonon dispersion from given force constants (3 atoms): 2 s on 4 vCPUs (AMD EPYC).", "Together these used 2.8 vCPU-hours."]}}